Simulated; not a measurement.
{"formula": "CsCrMoF6", "space_group": "C2/c", "property": "magnetic ground state among collinear orders", "method": {"name": "r²SCAN+U (U = 1 eV on Cr and 2.7 eV on Mo)", "program": "dft", "known_error": "On oxides and halides with a U in our tests, it told rightly whether a magnet has a net moment or is an antiferromagnet in 158 of 184, missed measured ordered moments by 0.3 μB on average, and gave an order to 10 of 11 that really have none. Its competing phases and elements may have used any of our builds. Put on one zero, their energies agreed within 0.13 meV per atom in nine of ten, but about one magnetic run in fifty ended in another state."}, "notes": ["The moments are spins alone, and a site's is that within a sphere whose radius is about 0.4 of its atom's shortest bond. That holds only a third to three quarters of a 4d or 5d ion's spin.", "A label such as F2 counts that element's sites, in the structure's order.", "The gap in r²SCAN+U may be too narrow, but a U on Mo or W can also open a gap in a crystal that is really a metal.", "With a U, an order of the d orbitals can distort a crystal far more than it really does."], "caution": "Some of these results are doubtful; see the notes after them.", "values": {"magnetic_order": "antiferromagnetic", "kind_of_order_is_decided_in_this_method": true, "net_moment_μB_per_formula_unit": 0.0, "site_moments_μB": {"Cr": [3.16, -3.16], "Mo": [1.7, -1.7], "F2": [0.06, -0.06]}, "list_of_orders": [{"order": "the ground state's order (spins opposed in all of the Cr–Mo pairs at 3.18 Å and none at 6.47 Å)", "energy_meV_per_magnetic_atom": -0.8}, {"order": "spins opposed in all of the Cr–Mo pairs at 3.18 Å and half at 6.47 Å", "energy_meV_per_magnetic_atom": -0.8}, {"order": "spins opposed in all of the Cr–Mo pairs at 3.18 Å and all at 6.47 Å", "energy_meV_per_magnetic_atom": -0.8}, {"order": "parallel spins", "energy_meV_per_magnetic_atom": 0}, {"order": "Cr opposed to Mo (spins opposed in all of the Cr–Mo pairs at 3.18 Å and all at 6.47 Å)", "energy_meV_per_magnetic_atom": 12.8}]}, "structure": {"cell": {"a": 5.807, "b": 9.481, "c": 12.949, "beta": 91.64}, "sites": [["Cs", "4a", 0, 0, 0], ["Cr", "4e", 0, 0.3184, 0.25], ["Mo", "4e", 0, 0.652, 0.25], ["F", "8f", 0.1286, 0.4786, 0.3357], ["F", "8f", 0.1574, 0.2044, 0.8443], ["F", "8f", 0.1878, 0.1696, 0.3255]], "relaxed_in": "r²SCAN+U (U = 1 eV on Cr and 2.7 eV on Mo)", "starting_structure": "a calculated one from the Alexandria database"}, "ground_state": {"method": "r²SCAN+U", "program": "dft", "energy_above_hull_meV_per_atom": 96}, "notes_on_the_results": {"notes": ["By their coarse meshes of k-points, the list's energies can be several meV off.", "The crystal's relaxation began in space group P-31c with 18 atoms in the primitive cell, and didn't keep that symmetry.", "The lowest calculated mixture of competing phases rests on the fitted energy of Mo, with which that metal's compounds are usually off by 0.1 eV for each of its atoms, and seldom by over 0.3. Alloys and other metal-rich compounds of Mo are left out in r²SCAN+U, and one of them might lower the mixture.", "Spins are opposed in all of the Cr–Mo pairs at 3.16 Å and in none at 3.30 Å. The spins form (010) layers 1.6 to 3.2 Å apart, two up and two down.", "This is the lowest state found from 23 collinear starts. The list's distances and energies, per Cr or Mo atom, are from rougher runs with fewer k-points, on the structure relaxed from parallel spins. With the two compared states relaxed and with the full k-points, this state lies 1.3 meV per Cr or Mo atom below parallel spins. The list leaves out further states, from 0.0 up.", "The electrons with a U may settle in several states, and this is the lowest that a search found in this cell. The orbitals with a U have less symmetry than the starting structure, and the atoms were free to follow. A run that starts from free atoms' orbitals, with high parallel spins, ends instead in a metal. That lies 36 meV per atom above the lowest state that a search of the orbitals finds, with both on a starting guess that a learned potential had relaxed and DFT hadn't."]}}